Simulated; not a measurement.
{"formula": "C2H5N4O3PZn", "space_group": "C2/c", "property": "relaxed structure and formation energy", "method": {"name": "r²SCAN+rVV10", "program": "dft", "known_error": "On molecular and organic crystals with hydrogen in our tests, none with a Hubbard U, it put 14 formation energies 0.1 eV per atom below their measured enthalpies, and made volumes 5% too small, on average. Its competing phases and elements may have used any of our builds. Put on one zero, their energies agreed within 0.13 meV per atom in nine of ten, but about one magnetic run in fifty ended in another state."}, "notes": ["The hull is built from a list of measured and predicted phases of these elements, in the same method. Most of those were relaxed by a learned potential and then loosely by DFT, which in a few left the potential's cell as it was.", "The formation energy leaves out zero-point energy, which matters with so much hydrogen, and in our tests those of compounds rich in N–H bonds lay 0.06 to 0.19 eV per atom below their measured enthalpies.", "An organic compound can lie far above the hull and still keep, since its bonds change only over high barriers.", "The groups are judged by their atoms' distances, and leave out bonds to metals.", "A label such as C1 counts that element's sites, in the structure's order.", "Another structure of this formula may hold other molecules, as an isomer does, and then isn't a form of the same compound.", "The gap in r²SCAN+rVV10 is typically 20 to 30% too narrow, by our tests."], "values": {"formation_energy_eV_per_atom": -0.753, "energy_above_hull_meV_per_atom": 122, "cohesive_energy_eV_per_atom": 4.51, "band_gap_eV": 4.79, "gap_is_direct": false, "least_direct_gap_eV": 4.86, "density_g_per_cm3": 2.26, "volume_Å3_per_atom": 10.56, "magnetic_order": "none", "covalent_groups_of_non_metals_per_formula_unit": {"C2H4N4": 1, "HPO3": 1}, "dimensions_of_bonding": 1, "is_polar": false, "nearest_neighbours_Å": {"N–H": 1.01, "C–N": 1.17, "P–H": 1.4, "P–O": 1.52, "Zn–O": 1.92}, "neighbours": {"Zn": "3 O (2 at 1.92 and 1 at 1.97 Å) and 1 N at 1.93 Å [ZnO₃N tetrahedron, angles 106 to 112°]", "C1": "3 N (1 at 1.32, 1 at 1.34 and 1 at 1.35 Å)", "C2": "2 N at 1.17 and 1.28 Å (175° apart)", "P": "1 H at 1.40 Å and 3 O (1 at 1.52, 1 at 1.53 and 1 at 1.54 Å)", "O1, O2 and O3": "1 P at 1.52 to 1.54 Å and 1 Zn at 1.92 to 1.97 Å (P–O–Zn 125 to 130°)", "N1 and N3": "2 H at 1.01 to 1.02 Å (117 to 119° apart) and 1 C at 1.32 to 1.34 Å", "N2": "1 C at 1.17 Å and 1 Zn at 1.93 Å (C–N–Zn 169°)", "N4": "2 C at 1.28 and 1.35 Å (120° apart)", "H1": "1 N at 1.02 Å, facing 1 O at 1.95 Å (N–H···O 151°)", "H2": "1 N at 1.01 Å, facing 1 N at 2.62 Å (N–H···N 131°)", "H3 and H4": "1 N at 1.01 Å, facing 1 O at 2.03 to 2.20 Å (N–H···O 119 to 146°)", "H5": "1 P at 1.40 Å"}, "shortest_distances_of_other_pairs_Å": {"Zn–Zn": 3.85}, "lowest_mixture_of_other_formulas": [{"formula": "NH4Zn(NH3)PO4", "space_group": "P2_1/c", "share_of_atoms": 0.657, "formation_energy_eV_per_atom": -1.19}, {"formula": "N2", "space_group": "P4_2/mnm", "share_of_atoms": 0.125, "formation_energy_eV_per_atom": -0.047, "structure_is_from": "the Materials Project"}, {"formula": "C", "share_of_atoms": 0.125}, {"formula": "Zn4P6ON12", "space_group": "I-43m", "share_of_atoms": 0.049, "formation_energy_eV_per_atom": -0.74, "structure_is_from": "the Materials Project"}, {"formula": "NH4Zn4(NH3)(PO4)3", "space_group": "P-1", "share_of_atoms": 0.024, "formation_energy_eV_per_atom": -1.649, "structure_is_from": "the Materials Project"}, {"formula": "Zn2PN3", "space_group": "Cmc2_1", "share_of_atoms": 0.02, "formation_energy_eV_per_atom": -0.601, "structure_is_from": "the Materials Project"}], "energy_above_that_mixture_meV_per_atom": 122}, "measured": ["Measured at 298 K: a = 14.509 Å, b = 10.546 Å, c = 10.334 Å and β = 114.29° (Harrison et al., Inorganic Chemistry, 2001; COD 4319299). The relaxed volume is 6.2% smaller. In the measured cell, the relaxed fractional coordinates put every atom but H within 0.19 Å of its measured place, and every H within 0.33 Å. A measured place of H is often rough, above all where it was found with X-rays, which hardly see H and put it too near the atom that it is bonded to.", "Measured: volume 11.26 Å³/atom (298 K, diffraction)."], "structure": {"cell": {"a": 13.958, "b": 10.515, "c": 10.262, "beta": 116.22}, "sites": [["Zn", "8f", 0.0861, 0.141, 0.4573], ["C", "8f", 0.1177, 0.3685, 0.9317], ["C", "8f", 0.123, 0.419, 0.3947], ["P", "8f", 0.1472, 0.0295, 0.2255], ["O", "8f", 0.0696, 0.1245, 0.1158], ["O", "8f", 0.1455, 0.1021, 0.6612], ["O", "8f", 0.1338, 0.0153, 0.3641], ["N", "8f", 0.1045, 0.3828, 0.0523], ["N", "8f", 0.1203, 0.3116, 0.4229], ["N", "8f", 0.1205, 0.2524, 0.8846], ["N", "8f", 0.1266, 0.4672, 0.8539], ["H", "8f", 0.1021, 0.3039, 0.108], ["H", "8f", 0.1096, 0.469, 0.0977], ["H", "8f", 0.1126, 0.175, 0.9377], ["H", "8f", 0.129, 0.2359, 0.793], ["H", "8f", 0.248, 0.0831, 0.2632]], "relaxed_in": "r²SCAN+rVV10", "before_relaxation": {"source": "a measured one from the Crystallography Open Database", "space_group": "C2/c", "cell": {"a": 14.509, "b": 10.546, "c": 10.334, "beta": 114.29}, "sites": [["Zn", "8f", 0.0813, 0.1372, 0.4558], ["C", "8f", 0.1191, 0.3719, 0.9325], ["C", "8f", 0.1207, 0.4164, 0.3986], ["P", "8f", 0.1401, 0.0305, 0.2214], ["O", "8f", 0.0671, 0.1279, 0.1225], ["O", "8f", 0.1314, 0.0991, 0.6545], ["O", "8f", 0.1333, 0.0178, 0.3631], ["N", "8f", 0.1106, 0.3834, 0.0543], ["N", "8f", 0.1165, 0.3128, 0.4291], ["N", "8f", 0.1208, 0.2566, 0.8832], ["N", "8f", 0.1264, 0.4705, 0.8541], ["H", "8f", 0.105, 0.32, 0.097], ["H", "8f", 0.114, 0.456, 0.087], ["H", "8f", 0.115, 0.195, 0.934], ["H", "8f", 0.13, 0.249, 0.808], ["H", "8f", 0.226, 0.069, 0.246]]}}, "notes_on_the_results": {"notes": ["DFT reaches this structure both by itself and after a learned potential has taken the relaxation's first steps. No distortion of lower symmetry was looked for, except any that an order of spins or orbitals brings, so the crystal may be unstable against one.", "Its volume ends 6% smaller than in the measured structure from which it began. The calculation leaves out thermal and zero-point expansion.", "Through its 3 O and 1 N, Zn shares corners with 3 P. Through its 3 O, P shares corners with 3 Zn. That count leaves out C.", "The strongest bonds, judged by their lengths, form chains, and the shortest contact between those is O–H at 1.95 Å. Between atoms other than H it is O–N at 2.83 Å.", "The formation energy is relative to hcp Zn, graphite, black P (measured enthalpies usually start from red P or else from white P, which lies higher), O₂ molecules, N₂ molecules and H₂ molecules.", "Another structure of this formula, a measured one (COD 4319298) in space group P2_1/c, lies 3 meV per atom below the crystal, which counts as a tie, and its volume is about 2% larger.", "The relaxed crystal is itself among the listed phases, one from the Materials Project, and the Materials Project or the COD lists a sample in its space group.", "No moments survive from a start with parallel spins.", "The band gap is indirect, from Γ to the zone-boundary point k = (0.5, 0.5, −0.5). The least direct gap lies at a point near k = (0.67, 0.14, 0.25). Here k is in the reciprocal axes of the conventional cell."]}, "run_times": {"relaxation_and_ground_state": ["The learned potential PET-MAD, first guess at the structure, which DFT may not use (64 atoms): 35 s on 4 vCPUs (AMD EPYC).", "r²SCAN+rVV10 single point, 2 runs (64 atoms, 18 k-points, spin-polarised): 15 s each on 16 vCPUs (AMD EPYC).", "r²SCAN+rVV10 relaxation, 5 runs (64 atoms): from 14 s (18 k-points, 2 steps) to 71 s (18 k-points, 12 steps) on 16 vCPUs, summing to 2.8 min.", "r²SCAN+rVV10 single point with band energies, 3 runs (64 atoms, 18 k-points): from 19 s (bands at 17 k-points) to 50 s (bands at 53 k-points) on 16 vCPUs (Intel Xeon), summing to 1.8 min.", "Together these used 85 vCPU-minutes."]}}